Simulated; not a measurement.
{"formula": "MgHg2CdSe4", "space_group": "I-42m", "property": "effective masses", "method": {"name": "r²SCAN+rVV10 without spin–orbit coupling or phonons, as the bare bands' conductivity masses, averaged over each edge's carriers at 300 K", "program": "The DFT code and BoltzTraP2 26.3.1", "known_error": "In our tests against HSE06 with spin–orbit coupling, r²SCAN's mean masses were 8% off for the electrons of 12 semiconductors and 13% off for the holes of nine, which were mostly too light."}, "notes": ["A carrier's mass is the harmonic mean over directions.", "The distance to the next band is the least at one k-point, among the states within 0.1 eV of the edge.", "Spin–orbit coupling on its heavy atoms can change the masses markedly.", "Spin–orbit coupling splits a degenerate valence top, and can make the holes' density-of-states mass lighter.", "The remaining notes are on the crystal's structure and ground state.", "Without spin–orbit coupling, a narrow gap in r²SCAN+rVV10 of a compound of Sb, Te, Hg or Tl can be too wide as well as too narrow."], "structure": {"cell": {"a": 6.095, "c": 12.082}, "sites": [["Mg", "2a", 0, 0, 0], ["Hg", "4d", 0, 0.5, 0.25], ["Cd", "2b", 0, 0, 0.5], ["Se", "8i", 0.2445, 0.2445, 0.1208]], "relaxed_in": "r²SCAN+rVV10", "starting_structure": "a calculated one from the Alexandria database"}, "values": {"electron_mass_mₑ": 0.084, "electron_masses_by_direction_mₑ": {"in the ab plane": 0.081, "along c": 0.093}, "electron_density_of_states_mass_mₑ": 0.078, "effective_density_of_conduction_states_at_300_K_per_cm3": 5.5e+17, "conduction_bottom_at": "Γ", "distance_to_the_next_conduction_band_eV": 2.8, "hole_mass_mₑ": 0.77, "hole_masses_by_direction_mₑ": {"in the ab plane": 0.74, "along c": 0.83}, "hole_density_of_states_mass_mₑ": 1.5, "effective_density_of_valence_states_at_300_K_per_cm3": 4.7e+19, "valence_top_at": "Γ", "distance_to_the_next_valence_band_eV": 0.0}, "ground_state": {"method": "r²SCAN+rVV10", "program": "dft", "energy_above_hull_meV_per_atom": 28, "magnetic_order": "none"}, "notes_on_the_results": {"notes": ["Two bands meet at the valence top."]}, "run_times": {"this_property": ["r²SCAN+rVV10 single point with band energies, 2 runs (8 atoms, 5×5×5 k-mesh): 10 s (bands at 1 k-point) and 27 s (bands at 30 k-points) on 4 vCPUs (AMD EPYC).", "r²SCAN+rVV10 single point with band energies, 5 runs (8 atoms, 5×5×5 k-mesh): from 10 s (bands at 135 k-points) to 25 s (bands at 320 k-points) on 16 vCPUs (AMD EPYC), summing to 94 s.", "BoltzTraP2, band interpolation and Boltzmann transport (8 atoms, 4 bands, 655 irreducible k-points): 13 s on 4 vCPUs (AMD EPYC).", "Together these used 28 vCPU-minutes."]}}